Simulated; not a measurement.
{"material": "amorphous C₅₇Si₂₂H₂₁ at 2.175 g/cm³", "nominal_atomic_percent": {"C": 57.0, "H": 21.0, "Si": 22.0}, "how_its_cells_were_made": "Learned potentials (NEPs) cooled 6 melts of about 114 atoms (starting temperature 3800 to 4000 K) at 8.4 to 35 K/ps, at the stated density. Of several coolings of each, the amorphous one of lowest energy was annealed by the learned potential PET-MAD. The amorphous ones were 4 from NEP89. VASP, in r²SCAN+rVV10 without spin, then relaxed each glass's atoms at 0 K. Springs hindered gas molecules from forming while it was hot. The density is an input. So fast a quench leaves far more dangling bonds than a real film has, and the composition may really crystallise or unmix.", "cell": "Number 2 of 4. One cell's values scatter about the glass's.", "atoms_in_the_cell": {"C": 65, "H": 24, "Si": 25}, "structure": {"method": "A learned potential's quench, last relaxed in r²SCAN+rVV10 by our DFT code.", "cubic_cell_side_angstrom": 10.479, "positions_angstrom": {"C": [[9.77, 2.76, 6.04], [4.76, 8.05, 8.63], [4.36, 3.37, 9.53], [9.66, 9.11, 8.36], [10.23, 9.59, 7.17], [1.36, 0.35, 5.64], [4.78, 9.34, 5.54], [2.09, 8.12, 5.8], [5.08, 8.1, 4.96], [10.04, 4.55, 7.65], [4.2, 6.96, 5.28], [9.64, 5.12, 8.81], [3.18, 9.86, 2.67], [0.85, 0.96, 0.32], [7.13, 10.42, 5.67], [5.89, 5.87, 0.29], [2.59, 5.97, 8.91], [5.78, 10.23, 6.06], [5.8, 9.25, 1.3], [8.02, 3.26, 9.32], [1.08, 0.76, 8.27], [10.09, 9.74, 9.57], [6.51, 6.37, 3.87], [9.38, 3.33, 7.26], [7.65, 0.9, 10.02], [0.46, 0.36, 9.52], [7.66, 4.19, 2.07], [7.11, 0.29, 8.94], [3.03, 2.03, 7.39], [8.7, 8.09, 8.24], [6.31, 7.83, 4.3], [3.84, 0.79, 7.09], [2.48, 5.63, 6.47], [7.88, 1.13, 6.15], [7.5, 1.75, 7.37], [1.89, 1.86, 8.31], [0.81, 7.91, 5.21], [8.91, 1.88, 3.9], [10.39, 4.4, 2.89], [7.24, 2.37, 10.24], [0.53, 10.32, 4.47], [2.95, 6.96, 5.88], [8.91, 1.83, 5.39], [10.43, 1.12, 1.34], [0.29, 6.51, 5.05], [4.55, 8.49, 1.08], [8.45, 6.82, 1.78], [0.07, 8.99, 4.44], [9.28, 8.56, 3.67], [2.13, 8.05, 1.28], [0.6, 3.36, 5.52], [5.23, 0.66, 7.07], [8.58, 4.58, 9.67], [9.59, 9.25, 0.4], [3.0, 5.24, 7.83], [6.25, 1.22, 8.02], [2.1, 6.58, 0.92], [9.31, 7.4, 2.89], [1.11, 5.92, 1.58], [3.39, 8.77, 1.67], [3.07, 6.05, 10.33], [7.94, 7.46, 9.24], [8.28, 2.77, 8.0], [0.3, 4.66, 1.39], [0.76, 0.03, 7.05]], "H": [[7.31, 9.76, 8.63], [10.07, 6.07, 9.11], [1.74, 8.58, 0.4], [6.46, 8.72, 1.98], [0.72, 3.81, 0.83], [5.5, 8.85, 8.65], [6.32, 9.41, 0.35], [1.39, 8.23, 2.06], [3.78, 8.52, 8.45], [1.91, 1.2, 0.44], [1.87, 6.77, 8.68], [2.48, 0.12, 2.28], [4.89, 0.85, 10.27], [8.51, 7.78, 7.21], [3.63, 1.97, 1.41], [3.43, 2.86, 9.8], [4.97, 7.41, 7.77], [2.9, 4.9, 5.75], [5.62, 10.24, 1.73], [9.79, 9.16, 6.29], [4.09, 10.36, 2.98], [2.71, 9.42, 3.55], [1.72, 2.59, 9.11], [10.34, 9.15, 1.18]], "Si": [[8.75, 0.36, 0.95], [5.06, 5.41, 4.79], [7.62, 0.85, 2.89], [6.82, 5.88, 2.06], [1.16, 3.35, 3.7], [8.02, 5.66, 4.93], [8.5, 7.88, 0.36], [5.7, 3.48, 6.07], [4.37, 4.69, 0.33], [4.42, 3.08, 2.02], [6.74, 5.24, 6.92], [0.14, 1.27, 3.21], [2.08, 2.15, 5.74], [0.21, 6.21, 3.25], [5.52, 1.99, 9.55], [3.05, 9.79, 6.02], [3.48, 3.52, 4.09], [7.07, 5.87, 9.25], [8.74, 3.8, 3.54], [6.75, 2.67, 1.6], [8.97, 4.98, 0.99], [4.62, 7.21, 10.28], [0.7, 5.12, 6.22], [4.0, 3.67, 7.74], [7.54, 9.29, 4.19]]}}, "density": {"method": "It's an input.", "g_per_cm3": 2.18}, "pressure": {"method": "The static pressure at that density, in r²SCAN+rVV10 by our DFT code.", "known_error": "It was within 1.5 GPa of VASP's in 19 films. It depends on the quench, and isn't a prediction of a deposited film's stress.", "gpa": -0.6}, "thermal_conductivity": {"method": "Calculated by the harmonic theory of Allen and Feldman, in r²SCAN+rVV10 without spin, by our plane-wave PAW DFT code. That relaxed the cell's atoms again at its volume, to 0.003 eV/Å, and found its force constants by perturbation theory, at 500 eV and the k-point (¼, ¼, ¼). They were interpolated to 4×4×4 wavevectors. The long-ranged forces of the Born charges are left out in this cell, where the filled and empty levels at that k-point, which may be a defect's, lie within 0.5 eV, and the levels there are smeared by 0.05 eV. A mode's diffusivity sums its couplings to the others by the heat flux, and we gave that sum's delta function a Gaussian's standard deviation of 2 meV, which is four spacings of the lower half of the modes. The modes have Bose–Einstein statistics, and the structure is frozen at every temperature. Anharmonicity, the long free paths of sound waves, any electrons' heat and a film's interfaces are left out.", "known_error": "It failed its check, and can read far too low. For 17 films of silicon nitride, silicon and carbon at room temperature, it gave a median 0.7 of the measured value, and 0.4 to 1.0 for eight in ten. It told them apart no better than one constant does. Hydrogenated silicon came out at a third of the measured value, and a bulk diamond-like carbon at under a tenth. Three carbon films read 0.8 to 1.5 at room temperature, and 0.4 to 0.9 at 100 K.", "at_300_k_w_per_m_k": 0.88, "along_x_y_and_z_at_300_k_w_per_m_k": [0.893, 0.841, 0.907], "by_temperature_w_per_m_k": {"100 K": 0.376, "150 K": 0.57, "200 K": 0.71, "250 K": 0.809, "300 K": 0.88, "400 K": 0.972, "500 K": 1.03, "600 K": 1.06}}, "notes_on_the_results": {"remarks": ["2 of the 6 melts ended with crystallites or stacked layers, and are left out."]}, "run_times": ["r²SCAN+rVV10 relaxation, perturbation theory and Allen–Feldman sums in our DFT code (114 atoms): 504 s on 16 vCPUs (AMD EPYC)."]}